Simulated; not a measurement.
{"formula": "CsKCo2Br6", "space_group": "C2/c", "property": "orbital make-up of the electronic states", "method": {"name": "r²SCAN+U+rVV10 (U = 2.3 eV on Co), with Löwdin's projections of the states", "program": "our DFT code", "known_error": "In our tests on eleven compounds of Cr to Ni, VASP's U, which acts on other orbitals than our DFT code's, gave the d states 1 to 9 points more of the valence edge, in one made the lowest empty state another band's, and moved the d states' centre up by up to 0.4 eV and the anion's p down by up to 0.6 in the five where those were compared, while another choice of orbitals often changes a share by 10 to 60% of itself."}, "notes": ["Our DFT code projects the states on free atoms' orbitals, made orthogonal by Löwdin's method, and our own script averages over energy, so counts and shares are approximate.", "A shell's centre is the mean energy of the middle 80% of its filled states, over all its element's atoms, and its marks are the means around their 10% and 90% points. Its count includes its share of the bonds, so a formally empty shell has one too.", "Energies are from the valence-band top, and states are counted down to −12 eV, or −17 for Cs 5p, K 3p and Br 4p. A shell may have gaps between its marks, so its centre is a mean and needn't be a level. Weight in a distant band can pull a mark far out, and the centre too.", "The U lowers the filled states of the shell that it acts on and raises the empty ones, so these figures depend on its size.", "The shares of the highest filled and the lowest empty state are means over any states that are degenerate with them. Those within 0.3 eV can differ, since a flatter band nearby can outweigh that state.", "The rest of the states lies in shells that aren't named, such as most elements' outer s, or in no orbital, as between the atoms. Most metals' empty p shells aren't projected on, so their neighbours' counts and shares take in part of that weight.", "The empty d shell of Cs isn't projected on, so the other atoms' shares take in part of that weight.", "These states are calculated without spin–orbit coupling, which would split Br 4p and Cs 5p.", "The remaining notes are on the crystal's structure and ground state.", "In our tests on five chlorides and bromides, the gap in r²SCAN with a U was up to 1.5 eV too narrow.", "r²SCAN+U+rVV10 can choose the wrong magnetic order, or give one to a crystal that really has none."], "caution": "The crystal's structure or ground state is in some doubt; see the notes after the results.", "values": {"filled_shells": {"Cs 5p": {"electrons_per_atom": 6.0, "centre_eV": -6.64, "lower_mark_eV": -6.7, "upper_mark_eV": -6.6}, "K 3p": {"electrons_per_atom": 6.0, "centre_eV": -11.68, "lower_mark_eV": -11.8, "upper_mark_eV": -11.6}, "Co 3d": {"electrons_per_atom": 7.3, "centre_eV": -3.16, "lower_mark_eV": -4.7, "upper_mark_eV": -0.7}, "Br 4p": {"electrons_per_atom": 5.6, "centre_eV": -1.33, "lower_mark_eV": -3.2, "upper_mark_eV": -0.3}}, "shares_within_0.3_eV_of_the_valence_band_top_percent": {"Br 4p": 83, "Co 3d": 16, "the rest": 1}, "shares_within_0.3_eV_of_the_conduction_band_bottom_percent": {"Co 3d": 84, "Br 4p": 10, "the rest": 5}, "shares_of_the_highest_filled_state_percent": {"Br 4p": 83, "Co 3d": 16, "the rest": 1}, "shares_of_the_lowest_empty_state_percent": {"Co 3d": 82, "Br 4p": 10, "the rest": 8}}, "structure": {"cell": {"a": 14.476, "b": 13.255, "c": 7.557, "beta": 105.54}, "sites": [["Cs", "4e", 0, 0.1897, 0.25], ["K", "4e", 0, 0.6155, 0.25], ["Co", "8f", 0.2145, 0.0839, 0.7524], ["Br", "8f", 0.1157, 0.4244, 0.168], ["Br", "8f", 0.1378, 0.0316, -0.004], ["Br", "8f", 0.1696, 0.2545, 0.6797]], "relaxed_in": "r²SCAN+U+rVV10 (U = 2.3 eV on Co)", "starting_structure": "a calculated one from the Alexandria database"}, "ground_state": {"method": "r²SCAN+U+rVV10", "program": "our DFT code", "energy_above_hull_meV_per_atom": 57, "magnetic_order": "antiferromagnetic"}, "notes_on_the_results": {"notes": ["The highest energy at which Cs 5p holds most of the states is −6.54 eV, and the next band begins 1.75 eV above that. The highest energy at which K 3p holds most of the states is −11.59 eV, and the next band begins 4.90 eV above that.", "The remaining notes are on the crystal's structure and ground state.", "The electrons with a U may settle in several states, and this is the lowest that a search found in this cell."]}, "run_times": {"this_property": ["Our DFT code, r²SCAN+U+rVV10 single point with density of states (20 atoms, 36 k-points, 288-point k-mesh for the density of states, spin-polarised): 6.8 min on 16 vCPUs (Intel Xeon)."]}}